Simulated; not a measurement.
{"formula": "Al4GeS4", "space_group": "Pa-3", "property": "relaxed structure and formation energy", "method": {"name": "r²SCAN", "program": "dft", "known_error": "On compounds other than oxides and halides in our tests, it missed measured formation enthalpies by 0.06 eV per atom and volumes by 1.6% on average. Its competing phases and elements may have used any of our builds. Put on one zero, their energies agreed within 0.13 meV per atom in nine of ten, but about one magnetic run in fifty ended in another state."}, "notes": ["A learned potential took the relaxation's first steps, and DFT finished it. No distortion of lower symmetry was looked for, except any that an order of spins or orbitals brings, so the crystal may be unstable against one.", "The hull is built from a list of measured and predicted phases of these elements, in the same method. Most of those were relaxed by a learned potential and then loosely by DFT, which in a few left the potential's cell as it was.", "A label such as Al1 counts that element's sites, in the structure's order.", "The formation energy is relative to fcc Al, diamond Ge and orthorhombic S₈.", "Our list of phases has no other structure of this formula, so none was compared.", "The gap in r²SCAN is typically 20 to 30% too narrow, by our tests."], "structure": {"cell": {"a": 11.526}, "sites": [["Al", "8c", 0.2213, 0.2213, 0.2213], ["Al", "24d", 0.0384, 0.5691, 0.7227], ["Ge", "8c", 0.0982, 0.0982, 0.0982], ["S", "8c", 0.4158, 0.4158, 0.4158], ["S", "24d", 0.0883, 0.7492, 0.159]], "relaxed_in": "r²SCAN", "before_relaxation": {"source": "a guess, made by putting other elements into another crystal's structure, and relaxing or resizing it with learned potentials", "space_group": "Pa-3", "cell": {"a": 11.528}, "sites": [["Al", "8c", 0.2213, 0.2213, 0.2213], ["Al", "24d", 0.0385, 0.5691, 0.723], ["Ge", "8c", 0.0985, 0.0985, 0.0985], ["S", "8c", 0.416, 0.416, 0.416], ["S", "24d", 0.0882, 0.7492, 0.1589]]}}, "values": {"formation_energy_eV_per_atom": -0.972, "energy_above_hull_meV_per_atom": 0, "cohesive_energy_eV_per_atom": 4.31, "band_gap_eV": 3.17, "gap_is_direct": false, "least_direct_gap_eV": 3.24, "density_g_per_cm3": 2.68, "volume_Å3_per_atom": 21.27, "magnetic_order": "none", "dimensions_of_bonding": 3, "is_polar": false, "nearest_neighbours_Å": {"Al–S": 2.29, "Al–Ge": 2.46}, "neighbours": {"Al1": "3 S at 2.33 Å and 1 Ge at 2.46 Å [AlS₃Ge tetrahedron, angles 102 to 116°]", "Al2": "3 S (2 at 2.29 and 1 at 2.31 Å) and 1 Ge at 2.50 Å [AlS₃Ge tetrahedron, angles 95 to 124°]", "Ge": "4 Al (1 at 2.46 and 3 at 2.50 Å) [tetrahedron, angles 106 to 113°]", "S1": "3 Al at 2.29 Å", "S2": "3 Al (1 at 2.29, 1 at 2.31 and 1 at 2.33 Å)"}, "shortest_distances_of_other_pairs_Å": {"Al–Al": 3.51, "Ge–Ge": 3.92}, "lowest_mixture_of_other_formulas": [{"formula": "Al2S3", "space_group": "I4_1/amd", "share_of_atoms": 0.741, "formation_energy_eV_per_atom": -1.244, "structure_is_from": "the Materials Project"}, {"formula": "Al", "share_of_atoms": 0.148}, {"formula": "Ge", "share_of_atoms": 0.111}], "energy_above_that_mixture_meV_per_atom": -51}, "notes_on_the_results": {"notes": ["Through its 3 S, each Al shares corners with 6 Al (Al–S–Al 99 to 114°). That count leaves out Ge.", "The relaxed crystal is itself among the listed phases, one built by analogy with a form of In₄GeS₄.", "No moments survive from a start with parallel spins.", "The band gap is indirect, from Γ to a point near k = (0.33, 0, 0). At their nearest, the two edges' k-points lie 0.18 Å⁻¹ apart. The least direct gap lies at a point near k = (0.29, 0, 0). Here k is in the reciprocal axes of the conventional cell."]}, "run_times": {"relaxation_and_ground_state": ["The learned potential PET-MAD, first guess at the structure, which DFT may not use (72 atoms): 13 s on 4 vCPUs (Intel Xeon).", "r²SCAN single point, 2 runs (72 atoms): 25 s (32 k-points) and 64 s (2×2×2 k-mesh, spin-polarised) on 4 vCPUs (Intel Xeon).", "r²SCAN relaxation (72 atoms, 2×2×2 k-mesh, 4 steps): 27 s on 4 vCPUs (Intel Xeon 6975P-C).", "r²SCAN single point with band energies (72 atoms, 2×2×2 k-mesh, bands at 19 k-points): 27 s on 16 vCPUs (AMD EPYC).", "r²SCAN single point with band energies (72 atoms, 2×2×2 k-mesh, bands at 10 k-points): 93 s on 4 vCPUs (Intel Xeon Platinum 8488C).", "Together these used 22 vCPU-minutes."]}}